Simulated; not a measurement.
{"defect": "a vacancy of O", "passivant": "2 H", "place": "0.7 Å into the amorphous Al₂O₃ from interface 1, orthorhombic Hf₀.₅Zr₀.₅O₂(100) under amorphous Al₂O₃", "stack": "orthorhombic Hf₀.₅Zr₀.₅O₂(100) on amorphous Al₂O₃", "series": ["the passivants of one O vacancy (at O253, a vacancy of O) in a stack of orthorhombic Hf₀.₅Zr₀.₅O₂(100) on amorphous Al₂O₃, by the passivant"], "model": "The clean cell has 285 atoms and is 11.3 × 11.3 Å in the plane. It repeats 13 Å of orthorhombic Hf₀.₅Zr₀.₅O₂ and 11 Å of amorphous Al₂O₃, with no vacuum. The periodic stack has 13 Å of orthorhombic Hf₀.₅Zr₀.₅O₂(100), at its own lattice, and 11 Å of amorphous Al₂O₃, with two abrupt interfaces and no hydrogen. The crystal's longest axis is normal to the interfaces, so it is polarised along them, and not across them. The glass was melted and quenched between the crystal's faces, with springs to keep the crystal whole, on the learned potential NEP89, and then annealed on the learned potential PET-MAD, while a restraint kept the layers from polarising along the normal. This one was chosen from 8 that r²SCAN relaxed, by their energies, gaps, built-in fields and odd coordinations. It was made with Hf, of which Zr then replaced half, in an ordered pattern. r²SCAN aged it by keeping whichever of 322 local disturbances lowered it, and relaxed its atoms and its period. The disorder of so small a cell leaves a built-in field of about 0.3 V/nm in the orthorhombic Hf₀.₅Zr₀.₅O₂, in r²SCAN. It is one model of many possible local structures.", "method": "Plane-wave PAW DFT in our DFT code, with waves that fade out about a cutoff of 510 eV and end at 561, the one k-point (¼, ¼, ¼) and 0.01 eV of Gaussian smearing. The meta-GGA r²SCAN and the screened hybrid HSE06 each relaxed all the atoms, at a fixed lattice. The learned potential PET-MAD, which knows no charge, relaxed 36 starts of the bare defect and 56 with the passivant, and proposed their forms. Rough neutral single points, and then the relaxed states' orbitals, suggested which charges could be stable with the Fermi level between about 0.0 and 5.8 eV on HSE06's scale below. No charge past ±4 was tried, nor past ±2 in a cell that differs from the clean one only by an O atom or an added H. r²SCAN relaxed the likeliest forms, and any that were built by rule, with the charge +2, +1 or 0 when bare and +4, +3, +2, +1 or 0 with the passivant. In each charge that the bare defect or the passivated one held, it also relaxed any new form among the lowest two that another learned potential found from those forms and 32 or more distortions. For the bare and the passivated defect that search had two rounds, whose starts and forms are counted together, repeats included. The second had more and other distortions, and handed up to twice as many forms to r²SCAN. HSE06 relaxed the lowest of them, and further starts. Each charge's lowest state was then solved again with a free spin and a search for lower electronic states. A charge counts only if it stays at the defect, and its periodic images are removed by this study's own solution of Komsa and Pasquarello's model for layered dielectrics. The single points are only of the charges that HSE06 holds. So small a cell can't show a shallow level. A layer's band edges are calculated apart, in the same functional on a k-mesh, and lined up by the potential at its inner atoms. They are the bulk material's, and lack a thin layer's confinement, though a monolayer's are those of the lone sheet. A crystal's have r²SCAN's shift from spin–orbit coupling, which nothing else has, and a glass's lie in the tails of its bands. No energy has vibrations or temperature.", "known_errors": "Against 10 measured activation energies of H₂'s reaction with dangling bonds and of the H's loss, with zero-point terms, HSE06 was 0.35 eV off on average (16% of their size). That missed our marks, but beat predicting no change between like cases. The others' mean misses were: HISS 0.36 eV (17%), r²SCAN 0.39 eV (18%). At the Si and Ge of a channel, its barriers counted from H₂ in the gas were on average 0.33 eV too low (21%), and its energies to free an H atom 0.48 eV too high (18%). Some of the measured barriers count from H₂ dissolved in the oxide, which could move that first error by 0.1 eV (6%) either way. Those are all in Si, SiGe, SiC or SiO₂, and no other material's, passivant's or step's energy was checked. r²SCAN's anharmonic X–H stretches were on average 2.6% from 12 measured ones, some of them on free surfaces. That failed our check, as it did no better between like cases than predicting no change. Against 10 measured levels of dangling bonds at Si and SiC under SiO₂, HSE06 was 0.58 eV off on average (28% of the gap). That failed our check, as it did no better between like cases than predicting no change. On Si its +1/0 levels were on average 0.31 eV too low (28%), and its 0/−1 levels 0.13 eV too high (12%). On SiC those of a C adatom over a second-layer C, which may not be the measured centre, were 2.01 eV too high (62%). Against 46 measured levels of main-group defects in bulk crystals, placed in the middle of such stacks' channels, HSE06 gave a value for 43, and was 0.13 eV off on average (7% of the gap). That missed our marks, but beat predicting no change between like cases. Against 24 measured levels of transition metals placed likewise, HSE06 was 0.18 eV off on average (13% of the gap). That passed our check. Against 9 measured levels in insulators, which are less surely assigned, HSE06 gave a value for 7, and was 0.54 eV off on average (8% of the insulator's calculated gap), mostly too low. That missed our marks, but beat predicting no change between like cases. Against 36 measured valence offsets at insulators, HSE06 was 0.73 eV off on average (36% of their size), mostly too low. That missed our marks, but beat predicting no change between like cases. HSE06's isotropic hyperfine couplings were a median of 22% from 9 measured ones. That missed our marks, but beat predicting no change between like cases. A 4×4 k-mesh moved r²SCAN's formation energies of seven defects by up to 0.03 eV (about 1%) in a stack on Si that is 12 Å wide, and a Si vacancy's by 0.18 eV (about 5%) in one of 11 Å. The search for forms had one round unless the method says two, and it can miss a lower one, above all in a glass. After one round, a harder search put some charge over 0.1 eV lower in r²SCAN in 18 of 70 random defects, by 0.55 eV on average (19% of those formation energies) and up to 1.3. After two, a third round did so in 8 of 50 others, by 0.47 eV on average (23% of those formation energies) and up to 1.0. A state with fewer than two unpaired electrons had our DFT code's light search for lower electronic states, and its standard one lowered none of 180 such states. In 139 defects, VASP's r²SCAN levels on the same structures differed by 0.02 eV on average (0.8% of the first layer's HSE06 gap). In 73 cases drawn at random, a wider search from another seed found a passivated form over 0.1 eV lower in r²SCAN for 21, by up to 3.44 eV (74% of its binding energy). In 69 cases, VASP's r²SCAN binding energy on the same structures differed by 0.03 eV on average (0.5%).", "notes": ["In HSE06's charge +4 the passivant has left the vacancy's neighbours, and bonds only to O211 and O274. That charge's energies and levels are those of the open vacancy with the passivant beside it.", "In HSE06's charge +3 the passivant has left the vacancy's neighbours, and bonds only to O211 and O235. That charge's energies and levels are those of the open vacancy with the passivant beside it.", "The lone interstitial: In HSE06's charge +1 it brings the new bonds Al179–O205 and O212–H286. In HSE06's charge −1 it brings the new bonds Zr5–O276, Al168–H286, Al174–H286 and Al185–O230.", "In HSE06 the valence band of amorphous Al₂O₃ reaches into the gap of orthorhombic Hf₀.₅Zr₀.₅O₂, to 0.36 eV, so a level or a Fermi level under that lies in that band.", "Bare: No vacancy was annealed. An ionic glass can close up around an ionised one, so charge +2 may reach lower forms, which would raise its levels. In two bulk cells of amorphous IGZO, anneals gained 0.5 to 0.9 eV, though much of that may have been the glass's own ageing.", "Bare: A level within about 1 eV of an edge of amorphous Al₂O₃ may be that of a carrier which the glass traps by itself, beside the defect."], "conventions": "Edges, levels and orbitals count from each functional's own valence edge of orthorhombic Hf₀.₅Zr₀.₅O₂, where that layer comes nearest to the bare defect, though a lone interstitial inside that layer counts from the edge at its own place. A built-in field makes that edge vary with depth, which moves any energy that changes the charge. A binding energy is what it takes to remove the passivant, and a reaction energy is negative where passivation gives energy off. An energy at an edge or at mid-gap has the Fermi level there in orthorhombic Hf₀.₅Zr₀.₅O₂, and each defect in its lowest held charge. Atoms keep their numbers in the clean stack, added ones follow those, and z runs across the layers. Each near atom is at its periodic image nearest the defect, so a bond may cross the cell's edge. An IAO charge is an atom's charge in our DFT code's intrinsic atomic orbitals.", "band_edges_eV": {"HSE06": {"orthorhombic Hf₀.₅Zr₀.₅O₂": {"valence": 0.0, "conduction": 5.57}, "amorphous Al₂O₃": {"valence": 0.36, "conduction": 5.79}}, "HISS": {"orthorhombic Hf₀.₅Zr₀.₅O₂": {"valence": 0.0, "conduction": 6.44}, "amorphous Al₂O₃": {"valence": 0.36, "conduction": 6.86}}, "TASK": {"orthorhombic Hf₀.₅Zr₀.₅O₂": {"valence": 0.0, "conduction": 5.2}, "amorphous Al₂O₃": {"valence": 0.46, "conduction": 6.58}}, "r²SCAN": {"orthorhombic Hf₀.₅Zr₀.₅O₂": {"valence": 0.0, "conduction": 4.45}, "amorphous Al₂O₃": {"valence": 0.44, "conduction": 4.82}}, "G₀W₀ from HSE06, in the bulk crystal, on HSE06's scale, with no like correction to the defect's levels": {"known_error": "G₀W₀'s edges aren't shown to be better than the hybrids'. It has no vertex terms or vibrations, its gap of Si is 1.41 eV, or 26% over the 1.12 measured at room temperature, and a start from r²SCAN made seven crystals' gaps 6 to 15% narrower.", "orthorhombic Hf₀.₅Zr₀.₅O₂": {"valence": -0.77, "conduction": 5.62}}}, "binding_energy_eV": {"against 2 free H atoms": {"with both in charge +2": {"HSE06": 4.57, "HISS": 4.62, "r²SCAN": 4.69}, "with both in charge +1": {"HSE06": 3.99, "HISS": 3.96, "r²SCAN": 4.13}, "with both in charge 0": {"HSE06": 6.06, "HISS": 6.28, "r²SCAN": 6.28}, "at the valence edge": {"HSE06": 9.87, "HISS": 11.04, "r²SCAN": 8.29}, "at mid-gap": {"HSE06": 4.57, "HISS": 4.62, "r²SCAN": 4.69}, "at the conduction edge": {"HSE06": 6.06, "HISS": 6.28, "r²SCAN": 6.28}}, "against 2 separate atoms of interstitial H, as found at one place 5.4 Å into the amorphous Al₂O₃": {"at the valence edge, where HSE06 gives that the charge +1": {"HSE06": -1.17, "r²SCAN": -1.22}, "at mid-gap, where HSE06 gives that the charge +1": {"HSE06": -0.9, "r²SCAN": -0.36}, "at the conduction edge, where HSE06 gives that the charge −1": {"HSE06": 0.77, "r²SCAN": 1.54}}}, "reaction_energy_at_mid-gap_eV": {"exchanging atoms with H₂ molecules": {"HSE06": -0.04, "HISS": -0.1, "r²SCAN": -0.03}}, "effect on the gap of orthorhombic Hf₀.₅Zr₀.₅O₂": {"bare, it has a deep level in the gap; with the passivant, it has a deep level in the gap, but in charge +4 the passivant has left the vacancy": ["HSE06", "HISS", "TASK", "r²SCAN"]}, "lowest_held_charges_as_the_Fermi_level_rises_through_that_gap": {"bare": {"HSE06": ["+2", "+1", "0"], "HISS": ["+2", "+1", "0"], "TASK": ["+2", "+1", "0"], "r²SCAN": ["+2", "+1", "0"]}, "passivated": {"HSE06": ["+4", "+2", "0"], "HISS": ["+4", "+2", "0"], "TASK": ["+4", "+2", "0"], "r²SCAN": ["+4", "+2", "0"]}}, "charge_transition_levels_eV": {"bare": {"+2/+1": {"HSE06": 4.42, "HISS": 5.1, "TASK": 3.94, "r²SCAN": 3.6}, "+1/0": {"HSE06": 4.76, "HISS": 5.52, "TASK": 4.41, "r²SCAN": 4.04}}, "passivated": {"+4/+3, which are never the lowest together in HSE06": {"HSE06": 4.2, "HISS": 4.84, "TASK": 3.77, "r²SCAN": 3.37}, "+4/+2": {"HSE06": 2.65, "HISS": 3.21, "TASK": 1.97, "r²SCAN": 1.8}, "+3/+2, which are never the lowest together in HSE06": {"HSE06": 1.1, "HISS": 1.58, "TASK": 0.17, "r²SCAN": 0.23}, "+2/+1, which are never the lowest together in HSE06": {"HSE06": 5.0, "HISS": 5.77, "TASK": 4.67, "r²SCAN": 4.17}, "+2/0": {"HSE06": 3.84, "HISS": 4.49, "TASK": 3.23, "r²SCAN": 3.03}, "+1/0, which are never the lowest together in HSE06": {"HSE06": 2.68, "HISS": 3.2, "TASK": 1.79, "r²SCAN": 1.88}}}, "agreement_of_the_functionals": {"spread_of_the_binding_energy_at_mid-gap": "0.12 eV, or 3% of HSE06's binding energy", "all_give_the_reaction_with_the_elements_one_sign": true}, "bare_at_mid-gap_in_HSE06": [{"charge": "+2", "net_spin_moment_mu_B": 0, "atoms": [{"atom": "Al200", "bonds_angstrom": {"O227": 1.825, "O283": 1.835, "O254": 1.861, "O261": 1.875, "O217": 1.916}, "iao_charge": 1.26, "iao_charge_in_the_clean_stack": 1.26}, {"atom": "Al180", "bonds_angstrom": {"O211": 1.735, "O137": 1.756, "O265": 1.758, "O237": 1.928, "O149": 2.086}, "iao_charge": 1.22, "iao_charge_in_the_clean_stack": 1.2}, {"atom": "Hf47", "bonds_angstrom": {"O120": 1.989, "O137": 2.039, "O130": 2.04, "O274": 2.088, "O261": 2.167, "O110": 2.179}, "iao_charge": 1.58, "iao_charge_in_the_clean_stack": 1.58}], "distances_across_the_defect_angstrom": {"Al180–Hf47": 3.26, "Al200–Hf47": 3.61, "Al200–Al180": 4.44}, "new_bonds_angstrom": {"Al153–O255": 2.19, "Al200–O254": 1.86}, "largest_move_of_a_host_atom_angstrom": {"within 5 Å": 0.71, "beyond": 0.2}, "included_correction_for_periodic_images_eV": 0.19}], "passivated_in_HSE06": [{"charge": "+4", "net_spin_moment_mu_B": 0, "atoms": [{"atom": "H286", "bonds_angstrom": {"O211": 0.997}, "iao_charge": 0.38}, {"atom": "H287", "bonds_angstrom": {"O274": 0.98}, "iao_charge": 0.37}, {"atom": "Al200", "bonds_angstrom": {"O227": 1.818, "O254": 1.849, "O261": 1.873, "O283": 1.874, "O217": 1.886}, "iao_charge": 1.25, "iao_charge_in_the_clean_stack": 1.26}, {"atom": "Al180", "bonds_angstrom": {"O137": 1.728, "O265": 1.73, "O237": 1.759, "O211": 1.778}, "bond_angles_degrees": [90.0, 99.5, 108.9, 110.2, 120.5, 127.0], "iao_charge": 1.27, "iao_charge_in_the_clean_stack": 1.2}, {"atom": "Hf47", "bonds_angstrom": {"O120": 1.975, "O130": 1.99, "O261": 2.171, "O110": 2.173, "O137": 2.177, "O274": 2.18}, "iao_charge": 1.62, "iao_charge_in_the_clean_stack": 1.58}, {"atom": "Zr41", "bonds_angstrom": {"O129": 2.015, "O235": 2.06, "O100": 2.117, "O108": 2.146, "O120": 2.168, "O145": 2.22, "O264": 2.592}, "iao_charge": 1.66, "iao_charge_in_the_clean_stack": 1.66}, {"atom": "O274", "bonds_angstrom": {"H287": 0.98, "Al192": 1.882, "Hf47": 2.18}, "bond_angles_degrees": [95.2, 101.7, 144.4], "iao_charge": -0.78, "iao_charge_in_the_clean_stack": -0.83}, {"atom": "Zr43", "bonds_angstrom": {"O128": 2.026, "O137": 2.068, "O143": 2.078, "O99": 2.084, "O115": 2.103, "O104": 2.139}, "iao_charge": 1.62, "iao_charge_in_the_clean_stack": 1.62}], "distances_across_the_defect_angstrom": {"Al180–Hf47": 3.34, "Al200–Hf47": 3.53, "Al200–Al180": 4.6}, "new_bonds_angstrom": {"Zr41–O264": 2.59, "Al153–O255": 2.19, "Al161–O265": 1.97, "Al192–O231": 1.97, "Al200–O254": 1.85, "O211–H286": 1.0, "O274–H287": 0.98}, "broken_bonds_angstrom": {"Zr41–O274": 3.07, "Zr43–O265": 3.38, "O149–Al180": 2.75, "Al161–O211": 2.95}, "largest_move_of_a_host_atom_angstrom": {"within 5 Å": 1.11, "beyond": 0.25}, "included_correction_for_periodic_images_eV": 0.96}, {"charge": "+3", "net_spin_moment_mu_B": 1, "atoms": [{"atom": "H286", "bonds_angstrom": {"O211": 0.991}, "iao_charge": 0.38}, {"atom": "H287", "bonds_angstrom": {"O235": 0.976}, "iao_charge": 0.39}, {"atom": "Al200", "bonds_angstrom": {"O227": 1.817, "O254": 1.872, "O283": 1.875, "O261": 1.877, "O217": 1.903}, "iao_charge": 1.24, "iao_charge_in_the_clean_stack": 1.26}, {"atom": "Al180", "bonds_angstrom": {"O137": 1.775, "O265": 1.809, "O211": 1.822, "O237": 1.885, "O149": 2.272}, "iao_charge": 1.03, "iao_charge_in_the_clean_stack": 1.2}, {"atom": "Hf47", "bonds_angstrom": {"O130": 2.027, "O120": 2.078, "O274": 2.13, "O137": 2.156, "O110": 2.208, "O261": 2.209}, "iao_charge": 1.46, "iao_charge_in_the_clean_stack": 1.58}, {"atom": "Zr43", "bonds_angstrom": {"O137": 1.985, "O128": 2.027, "O143": 2.08, "O99": 2.083, "O115": 2.12, "O104": 2.187}, "iao_charge": 1.6, "iao_charge_in_the_clean_stack": 1.62}, {"atom": "O265", "bonds_angstrom": {"Al180": 1.809, "Al188": 1.863, "Al161": 1.993, "Hf49": 2.611}, "bond_angles_degrees": [76.8, 93.0, 97.8, 103.6, 121.8, 142.5], "iao_charge": -0.89, "iao_charge_in_the_clean_stack": -0.85}, {"atom": "Al161", "bonds_angstrom": {"O238": 1.78, "O141": 1.808, "O271": 1.842, "O149": 1.988, "O265": 1.993}, "iao_charge": 1.28, "iao_charge_in_the_clean_stack": 1.31}], "distances_across_the_defect_angstrom": {"Al180–Hf47": 3.01, "Al200–Hf47": 3.49, "Al200–Al180": 4.28}, "new_bonds_angstrom": {"Al161–O265": 1.99, "Al200–O254": 1.87, "O211–H286": 0.99, "O235–H287": 0.98}, "broken_bonds_angstrom": {"Zr43–O265": 3.24, "Al161–O211": 2.34}, "largest_move_of_a_host_atom_angstrom": {"within 5 Å": 0.76, "beyond": 0.19}, "hirshfeld_spins": {"Hf47": 0.34, "Al180": 0.21, "O137": 0.06}, "hyperfine_couplings_MHz": [{"atom": "Al180", "isotope": "Al-27", "isotropic": 164.2, "principal_values": [147.8, 148.4, 196.3]}, {"atom": "Hf47", "isotope": "Hf-177", "isotropic": 149.4, "principal_values": [130.4, 137.4, 180.3]}, {"atom": "O137", "isotope": "O-17", "isotropic": -32.6, "principal_values": [-47.4, -25.3, -25.1]}, {"atom": "O211", "isotope": "O-17", "isotropic": -31.5, "principal_values": [-42.1, -26.2, -26.1]}], "localised_orbitals": [{"eV": 2.86, "spin": "up", "filling": 1.0, "share_on_the_near_atoms": 0.77, "largest_shares": {"Hf47": 0.27, "Al180": 0.21, "O137": 0.08, "H286": 0.07}}, {"eV": 5.02, "spin": "down", "filling": 0.0, "share_on_the_near_atoms": 0.45, "largest_shares": {"Hf47": 0.14, "Zr43": 0.1, "Al180": 0.08, "Zr41": 0.07}}], "included_correction_for_periodic_images_eV": 0.48}, {"charge": "+2", "net_spin_moment_mu_B": 0, "atoms": [{"atom": "H286", "bonds_angstrom": {"O137": 0.97}, "iao_charge": 0.39}, {"atom": "H287", "bonds_angstrom": {"Al180": 1.687, "Hf47": 2.023}, "bond_angles_degrees": [111.7], "iao_charge": -0.26}, {"atom": "Al200", "bonds_angstrom": {"O227": 1.826, "O283": 1.841, "O254": 1.873, "O261": 1.902, "O217": 1.909}, "iao_charge": 1.26, "iao_charge_in_the_clean_stack": 1.26}, {"atom": "Al180", "bonds_angstrom": {"H287": 1.687, "O211": 1.767, "O265": 1.837, "O137": 1.973, "O237": 2.013, "O149": 2.028}, "iao_charge": 1.11, "iao_charge_in_the_clean_stack": 1.2}, {"atom": "Hf47", "bonds_angstrom": {"O130": 2.016, "H287": 2.023, "O120": 2.06, "O274": 2.091, "O110": 2.141, "O261": 2.166, "O137": 2.228}, "iao_charge": 1.51, "iao_charge_in_the_clean_stack": 1.58}], "distances_across_the_defect_angstrom": {"Al180–Hf47": 3.08, "Al200–Hf47": 3.47, "Al200–Al180": 4.27}, "new_bonds_angstrom": {"Hf47–H287": 2.02, "O137–H286": 0.97, "Al153–O255": 2.2, "Al180–H287": 1.69, "Al200–O254": 1.87}, "largest_move_of_a_host_atom_angstrom": {"within 5 Å": 0.72, "beyond": 0.21}, "included_correction_for_periodic_images_eV": 0.19, "near_atoms_angstrom": {"Al180": [-0.74, 0.47, 0.2], "H287": [0.91, 0.78, 0.05], "O137": [-0.38, -0.73, -1.32], "H286": [-0.14, -1.5, -0.78], "O237": [-0.38, -1.3, 1.08], "O211": [-0.99, 1.15, 1.82], "Hf47": [1.64, 0.12, -1.72], "Al192": [1.39, -1.64, 1.16], "O265": [-2.49, 0.3, -0.33], "O274": [1.94, -1.57, -0.53], "O149": [-1.07, 2.37, -0.44], "O130": [0.38, 1.48, -2.53], "Al155": [-1.86, -2.18, 1.54], "Zr43": [-2.38, -1.08, -2.1], "O261": [3.23, 0.85, -0.45], "O120": [1.76, -1.41, -3.1], "O283": [1.67, 3.14, 1.5], "Al200": [2.99, 2.56, 0.35], "O260": [-1.91, -3.54, 0.45], "O227": [2.17, 3.42, -1.03], "O219": [-3.56, -1.54, 1.6], "Al188": [-4.23, -0.19, 0.39], "O128": [-1.97, -3.1, -2.42], "O143": [-4.11, -1.34, -1.01], "O110": [2.97, 0.83, -3.24], "O217": [3.93, 1.73, 1.8], "O254": [4.64, 3.03, -0.38]}}, {"charge": "+1", "net_spin_moment_mu_B": 1, "atoms": [{"atom": "H286", "bonds_angstrom": {"O137": 0.967}, "iao_charge": 0.39}, {"atom": "H287", "bonds_angstrom": {"Al180": 1.692, "Hf47": 2.026}, "bond_angles_degrees": [110.8], "iao_charge": -0.26}, {"atom": "Al200", "bonds_angstrom": {"O227": 1.823, "O283": 1.843, "O254": 1.865, "O261": 1.899, "O217": 1.912}, "iao_charge": 1.26, "iao_charge_in_the_clean_stack": 1.26}, {"atom": "Al180", "bonds_angstrom": {"H287": 1.692, "O211": 1.773, "O265": 1.848, "O137": 1.961, "O149": 2.013, "O237": 2.025}, "iao_charge": 1.11, "iao_charge_in_the_clean_stack": 1.2}, {"atom": "Hf47", "bonds_angstrom": {"O130": 2.007, "H287": 2.026, "O120": 2.062, "O274": 2.097, "O110": 2.14, "O261": 2.164, "O137": 2.216}, "iao_charge": 1.5, "iao_charge_in_the_clean_stack": 1.58}, {"atom": "Zr43", "bonds_angstrom": {"O143": 2.095, "O115": 2.13, "O104": 2.172, "O128": 2.179, "O137": 2.187, "O99": 2.195, "O265": 2.267}, "iao_charge": 1.41, "iao_charge_in_the_clean_stack": 1.62}], "distances_across_the_defect_angstrom": {"Al180–Hf47": 3.07, "Al200–Hf47": 3.47, "Al200–Al180": 4.26}, "new_bonds_angstrom": {"Hf47–H287": 2.03, "O137–H286": 0.97, "Al180–H287": 1.69, "Al200–O254": 1.86}, "largest_move_of_a_host_atom_angstrom": {"within 5 Å": 0.73, "beyond": 0.18}, "hirshfeld_spins": {"Zr43": 0.36, "Hf49": 0.17, "Hf38": 0.12}, "hyperfine_couplings_MHz": [{"atom": "Zr43", "isotope": "Zr-91", "isotropic": 59.0, "principal_values": [32.9, 64.0, 80.1]}, {"atom": "H286", "isotope": "H-1", "isotropic": 21.0, "principal_values": [18.5, 19.6, 25.0]}, {"atom": "Hf49", "isotope": "Hf-177", "isotropic": -17.1, "principal_values": [-23.3, -19.4, -8.7]}, {"atom": "O115", "isotope": "O-17", "isotropic": -4.1, "principal_values": [-19.2, 2.5, 4.5]}], "localised_orbitals": [{"eV": 4.23, "spin": "up", "filling": 1.0, "share_on_the_near_atoms": 0.44, "largest_shares": {"Zr43": 0.3, "Hf49": 0.13, "O115": 0.1, "Hf38": 0.08}}], "included_correction_for_periodic_images_eV": 0.05}, {"charge": "0", "net_spin_moment_mu_B": 0, "atoms": [{"atom": "H286", "bonds_angstrom": {"Al155": 1.688, "Zr43": 1.868}, "bond_angles_degrees": [173.6], "iao_charge": -0.27}, {"atom": "H287", "bonds_angstrom": {"Al180": 1.752, "Hf47": 2.017}, "bond_angles_degrees": [104.7], "iao_charge": -0.27}, {"atom": "Al200", "bonds_angstrom": {"O227": 1.825, "O283": 1.838, "O254": 1.862, "O261": 1.892, "O217": 1.922}, "iao_charge": 1.26, "iao_charge_in_the_clean_stack": 1.26}, {"atom": "Al180", "bonds_angstrom": {"H287": 1.752, "O211": 1.777, "O137": 1.795, "O265": 1.875, "O237": 1.875}, "iao_charge": 1.14, "iao_charge_in_the_clean_stack": 1.2}, {"atom": "Hf47", "bonds_angstrom": {"H287": 2.017, "O137": 2.046, "O130": 2.05, "O120": 2.08, "O274": 2.098, "O261": 2.224, "O110": 2.239}, "iao_charge": 1.51, "iao_charge_in_the_clean_stack": 1.58}, {"atom": "O149", "bonds_angstrom": {"Al161": 2.009, "Hf49": 2.115, "Zr42": 2.204}, "bond_angles_degrees": [91.8, 105.0, 150.2], "iao_charge": -0.82, "iao_charge_in_the_clean_stack": -0.81}], "distances_across_the_defect_angstrom": {"Al180–Hf47": 2.99, "Al200–Hf47": 3.48, "Al200–Al180": 4.33}, "new_bonds_angstrom": {"Zr43–H286": 1.87, "Hf47–H287": 2.02, "Al153–O255": 2.22, "Al155–H286": 1.69, "Al180–H287": 1.75, "Al200–O254": 1.86}, "broken_bonds_angstrom": {"O149–Al180": 2.48}, "largest_move_of_a_host_atom_angstrom": {"within 5 Å": 0.69, "beyond": 0.17}, "localised_orbitals": [{"eV": 0.38, "spin": "both", "filling": 1.0, "share_on_the_near_atoms": 0.64, "largest_shares": {"H287": 0.28, "O137": 0.11, "O211": 0.1, "O238": 0.06}}, {"eV": 1.02, "spin": "both", "filling": 1.0, "share_on_the_near_atoms": 0.86, "largest_shares": {"H286": 0.38, "O260": 0.12, "O143": 0.07, "O137": 0.06}}], "included_correction_for_periodic_images_eV": 0.0}], "hydrogen's_vibrations_in_r²SCAN": {"charge": "+2", "stretches_with_only_that_bond's_atoms_moving_per_cm": [{"bond": "O137–H286", "length_angstrom": 0.973, "with_H": {"harmonic": 3584, "anharmonic_fundamental": 3379}, "with_D": {"harmonic": 2609, "anharmonic_fundamental": 2500}}], "harmonic_modes_of_its_H_with_all_other_atoms_held_per_cm": [673, 828, 975, 1252, 1710, 3487], "their_zero_point_energy_eV": {"H": 0.553, "D": 0.391}}, "higher_forms_with_the_passivant": {"charge +4": {"HSE06": [{"eV_higher": 0.16, "net_spin_moment_mu_B": 0, "new_bonds_angstrom": {"Al153–O255": 2.18, "Al161–O265": 1.96, "Al200–O254": 1.85, "O211–H286": 1.0, "O235–H287": 0.97}, "broken_bonds_angstrom": {"Zr43–O265": 3.36, "O149–Al180": 2.66, "Al161–O211": 2.77}}], "r²SCAN": [{"eV_higher": 0.13, "net_spin_moment_mu_B": 0, "new_bonds_angstrom": {"Al153–O255": 2.19, "Al161–O265": 1.97, "Al200–O254": 1.85, "O211–H286": 1.0, "O235–H287": 0.98}, "broken_bonds_angstrom": {"Zr43–O265": 3.36, "O149–Al180": 2.62, "Al161–O211": 2.78}}, {"eV_higher": 0.19, "net_spin_moment_mu_B": 0, "new_bonds_angstrom": {"Zr41–O264": 2.83, "Al161–O265": 1.98, "Al192–O231": 2.05, "Al200–O254": 1.85, "O211–H286": 1.0, "O274–H287": 0.98}, "broken_bonds_angstrom": {"Zr43–O265": 3.36, "O149–Al180": 2.56, "Al161–O211": 2.93}}, {"eV_higher": 0.64, "net_spin_moment_mu_B": 0, "new_bonds_angstrom": {"Hf47–H286": 2.18, "Hf50–O100": 2.58, "O137–H286": 1.04, "Al153–O255": 2.18, "Al200–O254": 1.84, "O211–H287": 0.99}, "broken_bonds_angstrom": {"Al161–O211": 2.96}}, {"eV_higher": 0.68, "net_spin_moment_mu_B": 0, "new_bonds_angstrom": {"Zr41–H286": 2.38, "Al153–O255": 2.13, "Al200–O254": 1.86, "O228–H287": 1.02, "O274–H286": 1.0}, "broken_bonds_angstrom": {"Al152–O228": 2.53}}, {"eV_higher": 1.0, "net_spin_moment_mu_B": 0, "new_bonds_angstrom": {"O131–Al165": 2.14, "O149–Al157": 1.87, "Al161–O265": 1.93, "Al200–O254": 1.81, "O211–H286": 0.98, "O283–H287": 1.0}, "broken_bonds_angstrom": {"Zr43–O265": 3.21, "O149–Al180": 3.03, "Al157–O283": 2.9, "Al161–O211": 2.74}}]}, "charge +3": {"r²SCAN": [{"eV_higher": 0.09, "net_spin_moment_mu_B": 1, "new_bonds_angstrom": {"Al161–O265": 2.03, "Al200–O254": 1.87, "O211–H286": 0.99, "O274–H287": 0.98}, "broken_bonds_angstrom": {"Zr43–O265": 3.18, "Al161–O211": 2.38}}, {"eV_higher": 0.29, "net_spin_moment_mu_B": 1, "new_bonds_angstrom": {"Al153–O255": 2.16, "Al200–O254": 1.88, "O231–H287": 1.04, "O274–H286": 1.0}, "broken_bonds_angstrom": {"Al152–O231": 2.34}}, {"eV_higher": 0.33, "net_spin_moment_mu_B": 1, "new_bonds_angstrom": {"O137–H287": 0.97, "Al153–O255": 2.15, "Al200–O254": 1.87, "O211–H286": 0.99}}, {"eV_higher": 0.59, "net_spin_moment_mu_B": 1, "new_bonds_angstrom": {"O137–H286": 0.97, "Al153–O255": 2.14, "Al200–O254": 1.82, "O283–H287": 1.0}}]}, "charge +2": {"HSE06": [{"eV_higher": 0.13, "net_spin_moment_mu_B": 0, "new_bonds_angstrom": {"Zr43–H286": 2.23, "Hf47–H287": 1.99, "O99–H286": 1.01, "Al180–H287": 1.71, "Al200–O254": 1.87}}], "r²SCAN": [{"eV_higher": 0.14, "net_spin_moment_mu_B": 0, "new_bonds_angstrom": {"Zr43–H286": 2.23, "Hf47–H287": 1.99, "O99–H286": 1.01, "Al180–H287": 1.7, "Al200–O254": 1.88}}, {"eV_higher": 0.2, "net_spin_moment_mu_B": 0, "new_bonds_angstrom": {"Hf47–H287": 2.02, "Al153–O255": 2.16, "Al180–H287": 1.68, "Al200–O254": 1.87, "O237–H286": 1.04}, "broken_bonds_angstrom": {"Al180–O237": 2.58}}, {"eV_higher": 0.3, "net_spin_moment_mu_B": 0, "new_bonds_angstrom": {"Hf47–H287": 2.01, "Al153–O255": 2.18, "Al180–H287": 1.72, "Al192–O231": 2.17, "Al200–O254": 1.88, "O274–H286": 0.98}}, {"eV_higher": 1.46, "net_spin_moment_mu_B": 0, "new_bonds_angstrom": {"Hf47–H287": 2.03, "Al180–H287": 1.79, "Al200–O254": 1.84, "O261–H286": 0.99}, "broken_bonds_angstrom": {"Al200–O261": 2.5}}, {"eV_higher": 2.64, "net_spin_moment_mu_B": 0, "new_bonds_angstrom": {"Hf50–O100": 2.57, "O137–H287": 0.97, "Al161–O262": 1.92, "Al200–O254": 1.87, "O211–H286": 0.99}, "broken_bonds_angstrom": {"Hf50–O140": 3.2, "O149–Al180": 2.89, "Al161–O211": 3.27}}, {"eV_higher": 3.34, "net_spin_moment_mu_B": 0, "new_bonds_angstrom": {"Al161–O265": 2.04, "Al200–O254": 1.89, "O211–H286": 0.99, "O235–H287": 0.99}, "broken_bonds_angstrom": {"Zr43–O265": 3.09, "O149–Al180": 2.61}}, {"eV_higher": 3.52, "net_spin_moment_mu_B": 0, "new_bonds_angstrom": {"O131–Al165": 2.09, "O137–H286": 0.97, "O149–Al157": 1.85, "Al200–O254": 1.83, "O283–H287": 0.99}, "broken_bonds_angstrom": {"O149–Al180": 2.89, "Al157–O283": 2.86, "Al188–O265": 2.63}}, {"eV_higher": 3.6, "net_spin_moment_mu_B": 0, "new_bonds_angstrom": {"Al200–O254": 1.9, "O231–H287": 1.38, "O237–H287": 1.07, "O274–H286": 1.0}, "broken_bonds_angstrom": {"Al180–O237": 2.45}}, {"eV_higher": 3.99, "net_spin_moment_mu_B": 0, "new_bonds_angstrom": {"O131–Al165": 2.15, "O149–Al157": 1.87, "Al200–O254": 1.84, "O274–H287": 0.99, "O283–H286": 0.99}, "broken_bonds_angstrom": {"O149–Al180": 2.93, "Al157–O283": 2.83}}]}, "charge +1": {"r²SCAN": [{"eV_higher": 0.42, "net_spin_moment_mu_B": 1, "new_bonds_angstrom": {"Zr43–H286": 2.1, "Hf47–H287": 2.02, "Al180–H287": 1.72, "Al200–O254": 1.87}}, {"eV_higher": 0.48, "net_spin_moment_mu_B": 1, "new_bonds_angstrom": {"Zr43–H286": 2.26, "Hf47–H287": 2.02, "Hf48–H286": 2.34, "Al180–H287": 1.71, "Al200–O254": 1.88}}]}, "charge 0": {"HSE06": [{"eV_higher": 0.24, "net_spin_moment_mu_B": 0, "new_bonds_angstrom": {"Zr31–O130": 2.58, "Zr43–H286": 2.01, "Hf47–H287": 2.03, "Hf48–H286": 1.95, "Al180–H287": 1.74, "Al200–O254": 1.87}}], "r²SCAN": [{"eV_higher": 0.18, "net_spin_moment_mu_B": 0, "new_bonds_angstrom": {"Zr31–O130": 2.55, "Zr43–H286": 2.01, "Hf47–H287": 2.03, "Hf48–H286": 1.95, "Al180–H287": 1.73, "Al200–O254": 1.88}}, {"eV_higher": 0.6, "net_spin_moment_mu_B": 0, "new_bonds_angstrom": {"Zr34–O122": 2.83, "Hf36–H286": 2.1, "Zr41–H286": 1.97, "Hf47–H286": 2.14, "Hf47–H287": 2.04, "Al180–H287": 1.72, "Al200–O254": 1.87}}, {"eV_higher": 2.4, "net_spin_moment_mu_B": 0, "new_bonds_angstrom": {"Hf47–H287": 2.02, "O137–H286": 0.97, "Al180–H287": 1.69, "Al200–O254": 1.86}}]}}, "binding_energy_in_a_second_code_eV": {"about": "r²SCAN single points on the same structures, against 2 free H atoms, with both cells in charge 0 and no correction for their images.", "VASP 6.6.1": 6.28, "our DFT code": 6.28}, "run_times": ["r²SCAN relaxation in our DFT code, 42 runs (284 to 286 atoms): 133 to 1,589 s each on 16 vCPUs (AMD EPYC, Intel Xeon, Intel Xeon 6975P-C).", "search of the defect's forms with the learned potential PET-MAD, 6 runs (284 to 286 atoms): 206 to 450 s each on 16 vCPUs (AMD EPYC, Intel Xeon).", "r²SCAN single point with a search for lower states in our DFT code, 7 runs (284 to 286 atoms): 300 to 779 s each on 16 vCPUs (AMD EPYC, AMD EPYC 9755).", "r²SCAN rough single points on the proposed forms in our DFT code, 11 runs (284 to 286 atoms): 76 to 575 s each on 16 vCPUs (AMD EPYC, AMD EPYC 9755, Intel Xeon, Intel Xeon 6975P-C, Intel Xeon Platinum 8259CL).", "relaxations with a learned potential, and not DFT, 20 runs (284 to 286 atoms): 5 to 19 s each on one shared H100.", "HSE06 relaxation in our DFT code, 8 runs (284 to 286 atoms): 478 to 845 s each on 16 vCPUs (AMD EPYC, AMD EPYC 9755, Intel Xeon).", "HSE06 single point with a search for lower states in our DFT code (285 atoms): 51 s on one H200.", "HSE06 relaxation in our DFT code, 3 runs (284 to 286 atoms): 598 to 1,491 s each on 32 vCPUs (AMD EPYC, Intel Xeon).", "HSE06 single point with a search for lower states in our DFT code, 8 runs (284 to 286 atoms): 49 to 72 s each on one H100.", "HISS single point with a search for lower states in our DFT code, 3 runs (284 atoms): 1,507 to 3,506 s each on 32 vCPUs (AMD EPYC, Intel Xeon).", "HISS single point with a search for lower states in our DFT code (285 atoms): 72 s on one H200.", "TASK single point with a search for lower states in our DFT code, 4 runs (284 to 285 atoms): 287 to 2,453 s each on 16 vCPUs (AMD EPYC, Intel Xeon).", "r²SCAN relaxation in our DFT code, 38 runs (285 to 286 atoms): 13 to 28 s each on one H100.", "r²SCAN single point with a search for lower states in our DFT code, 6 runs (286 atoms): 16 to 18 s each on one H100.", "HSE06 relaxation in our DFT code, 8 runs (286 atoms): 19 to 43 s each on one H100.", "HISS single point with a search for lower states in our DFT code, 5 runs (286 atoms): 63 to 81 s each on one H100.", "TASK single point with a search for lower states in our DFT code, 5 runs (286 atoms): 17 to 19 s each on one H100.", "r²SCAN displacements of hydrogen in our DFT code (286 atoms): 1,348 s on 16 vCPUs (AMD EPYC 9755).", "HSE06 single point with a search for lower states in our DFT code, 3 runs (286 atoms): 1,130 to 1,850 s each on 32 vCPUs (AMD EPYC, AMD EPYC 9755)."]}